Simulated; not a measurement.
{"formula": "Ag2CdZn3Ga2S8", "space_group": "P1", "property": "point defect", "of": {"defect": "In on Cd's site"}, "method": {"name": "DD-RSH-CAM supercell at one k-point, with the atoms held where r²SCAN left them after a search in PBEsol, and corrected for its size", "program": "VASP 6.6.1, with our DFT code for the band gap and the permittivities, and pydefect 0.10.1 for the correction", "known_error": "Seventeen donors' levels were 0.19 eV from measured ones on average, but the six deeper than 0.1 eV were 0.4 off and the worst 1.7."}, "notes": ["Charges from +1 to −1 were calculated, in a supercell of 64 atoms whose images lie 12.2 Å apart. There, at one mean-value k-point, away from Γ, VASP relaxed nine defect structures with PBEsol, and then, with r²SCAN, the best at each charge that the defect held. A relaxation stops, often at its first step in the second functional, once it is predicted to gain under 4 meV more in the first or 8 meV in the second, and that gain is counted. One that runs out of steps may have up to 50 meV left. The size correction (after Kumagai and Oba) uses a static permittivity of 8.6 to 9.0 by axis.", "VASP then ran DD-RSH-CAM on four of the defect's structures and on the perfect cell, with the atoms held. Those are the states that were stable in r²SCAN or might become so, and the hybrid hasn't tested any other charge. The valence-band top is the perfect cell's highest level, moved by r²SCAN's step from its k-point to the true top, and the gap of 3.3 eV is DD-RSH-CAM's by our DFT code. DD-RSH-CAM's share of exact exchange falls from 100% at short range to 17% at long range, which is the inverse of the crystal's electronic permittivity, and is half way between at 0.4 Å.", "Only the nearest neighbours are listed, so longer bonds may be left out.", "The remaining notes are on the crystal's structure and ground state.", "r²SCAN puts Cu's and Ag's filled d levels too high, so such a compound's gap is typically 0.6 to 1.1 eV too narrow, and can close."], "caution": "Some of these results are doubtful; see the notes after them.", "structure": {"cell": {"a": 6.421, "b": 6.683, "c": 7.917, "alpha": 90.15, "beta": 90.03, "gamma": 89.86}, "sites": [["Ag", "1a", 0, 0, 0], ["Ag", "1a", 0.4882, 0.3203, 0.515], ["Cd", "1a", 0.9903, 0.4999, 0.2605], ["Zn", "1a", 0.4889, 0.8412, 0.2557], ["Zn", "1a", 0.4868, 0.833, 0.7584], ["Zn", "1a", 0.9888, 0.4995, 0.7581], ["Ga", "1a", 0.4896, 0.3445, 1.0032], ["Ga", "1a", 0.985, 0.9879, 0.5137], ["S", "1a", 0.3424, 0.9647, 0.5087], ["S", "1a", 0.3532, 0.5067, 0.775], ["S", "1a", 0.3851, 0.5047, 0.2431], ["S", "1a", 0.3915, 0.0129, 0.0058], ["S", "1a", 0.8438, 0.3524, 0.9934], ["S", "1a", 0.8523, 0.8547, 0.2726], ["S", "1a", 0.8528, 0.823, 0.7412], ["S", "1a", 0.8839, 0.3138, 0.5241]], "relaxed_in": "r²SCAN", "starting_structure": "a calculated one from the Materials Project"}, "values": {"host_band_gap_eV": 3.29, "stable_charges": null, "transition_levels": [{"charges": "+1/-1", "above_valence_band_eV": null, "below_conduction_band_eV": null}]}, "ground_state": {"method": "r²SCAN", "program": "our DFT code", "energy_above_hull_meV_per_atom": 8, "magnetic_order": "none"}, "notes_on_the_results": {"notes": ["As the Fermi level rises through the gap, the defect's charge seems to go from +1 to −1. (+1/−1) isn't settled: at a charge of 0, the study in r²SCAN, with self-interaction taken out, traps its electron, and the hybrid binds it less than that study does, and by under 0.6 eV if at all, on a structure from that study. Whatever that state's energy, the charges +1 and −1 cross 3.02 eV above the valence-band top and 0.26 eV below the conduction-band bottom, so the donor level is at least that deep. The charge of −1 may not be stable at all, since the state at a charge of 0 may lie lower.", "Counting from the valence-band top, the study from r²SCAN's energies, in HSE06's gap of 2.7 eV, has (+1/0) at 2.27 eV; (0/−1) unsettled at 2.66 eV. That puts (+1/0) 0.40 eV below HSE06's conduction-band bottom. That study's energy at a charge of 0 isn't plain r²SCAN's, whose self-interaction tends to spread a carrier. The trapped electron's energy is taken from its orbital, as calculated in the same structure without that carrier. Not all of that study's levels are settled.", "At a charge of +1, it has 4 S at 2.49 Å, where Cd had 4 S at 2.51 to 2.54 Å. At a charge of −1, it has 4 S at 2.73 to 3.01 Å, where Cd had 4 S at 2.51 to 2.54 Å, and lies 0.4 Å off the site, and one S atom has moved 0.9 Å away from the defect's site.", "With self-interaction taken out, the study in r²SCAN traps an electron 0.40 eV from the conduction-band bottom, at a charge of 0. Methods can differ by half an eV or more on such a carrier, even on one structure.", "These further numbers aren't settled. A state at a charge of 0 isn't counted, since a carrier is bound less than in r²SCAN with its self-interaction taken out. If it is counted, then by DD-RSH-CAM's own states, at +1, 0 and −1, the metastable (+1/0) lies 0.18 eV below the conduction-band bottom."]}, "run_times": {"this_property": ["Our DFT code, r²SCAN DFPT permittivity and Born charges with their ground state (16 atoms, 48 k-points, further k-points of its own for the field's response): 2.2 min on 16 vCPUs (AMD EPYC).", "Our DFT code, RPA@r²SCAN dielectric matrix at one q-point with its ground state (16 atoms, 2 k-points, 1,417 empty bands, 150 eV screening cutoff): 36 s on 16 vCPUs (AMD EPYC).", "Our DFT code, DD-RSH-CAM single point (16 atoms, 36 k-points): 5.8 min on 16 vCPUs (AMD EPYC).", "Our DFT code, DD-RSH-CAM's screened stand-in single point with band energies (16 atoms, 36 k-points, bands at 1 k-point): 8.6 min on 16 vCPUs (AMD EPYC).", "Our DFT code, r²SCAN single point (16 atoms, 36 k-points): 23 s on 4 vCPUs (AMD EPYC).", "Our DFT code, HSE06 single point with band energies (16 atoms, 36 k-points, bands at 1 k-point): 5.1 min on 16 vCPUs (AMD EPYC).", "Our DFT code, r²SCAN single point with band energies (16 atoms, 60 k-points, bands at 4 k-points): 17 s on 16 vCPUs (AMD EPYC).", "Our DFT code, r²SCAN DFPT Γ-point phonons, permittivity and Born charges with their ground state (16 atoms, 48 k-points, further k-points of its own for the field's response): 3.4 min on 16 vCPUs (AMD EPYC).", "pydefect, finite-size charge corrections, 16 runs: 2 to 3 s each on 4 vCPUs (AMD EPYC), summing to 41 s.", "Its runs, timed or not, include those on the perfect crystal, and the semilocal search for the defect's structures."]}}